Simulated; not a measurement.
{"material": "amorphous Ta₀.₇Ca₀.₃O₁.₄₉N₀.₃₇ on GaN", "family": "amorphous insulators on GaN and silicon carbide", "design": {"channel": "GaN", "host": "Ta", "guest": "Ca", "share": 0.3, "nitrogen": 0.2}, "what": "one periodic stack of amorphous Ta₀.₇Ca₀.₃O₁.₄₉N₀.₃₇ and GaN(0001), with two interfaces", "formula": "Ca11Ga120Ta26H18N136O61", "method": "Quenched from the melt with the learned potential PET-MAD, and partly relaxed in r²SCAN with the channel's inner planes held. The barriers use this stack's line-up, HSE06 edges for the channel, and dielectric-dependent PBE0 edges for the vibrating glass. The channel is two mirrored halves, whose backs are capped with hydrogen and face each other across a gap.", "check_against_measurements": {"summary": "Barriers for holes were compared with 18 photoemission values from three groups, mostly of simple oxides on GaN. A change of insulator within one group's values was 0.63 eV off, against 1.03 eV for predicting no change, but among the metal oxides alone it was hardly better than predicting no change. Barriers for electrons failed the same check (1.6 eV off, no better than no change), and oxynitrides, the interface's own dipole and the other properties are unchecked.", "properties": {"barrier for holes": {"bar": "missed, with an error in a change of 0.63 eV, where 0.5 was allowed and predicting no change gives 1.03", "least_change_taken_as_resolved": "0.65 eV"}}, "failed": {"barrier for electrons": "an error in a change of 1.63 eV, against a bar of 0.50 and 1.60 for predicting no change"}}, "known_limit": "Against 12 measured cases on GaN and SiC, ten of this method's conduction edges were within about 0.8 eV, as often high as low. MgO's was about 3 eV too low, and that of an oxide of Al and Ti 1.5 eV too high. So a change in the barrier for electrons between insulators was no better than predicting none.", "caveats": ["By our own rule, a cell is partly crystallised if its cations' strongest Bragg peak is over half a perfect crystal's. Glassy ones have 0.15 to 0.4 of it, and some lie between.", "The hybrid's gaps of these glasses can miss those of real films by about 2 eV either way. Silica's is 9.9 eV against a measured 8.9 (Afanas'ev and Stesmans, 2000), and MgO's barriers on GaN are 2.3 eV for holes and 0.1 for electrons, against a measured 1.2 and 2.8 (Supardan and colleagues, 2019)."], "against_photoemission": "This very pair wasn't compared. In the check's Ta₂O₅ on GaN, the insulator's conduction edge over the channel's valence edge is 0.78 eV above one group's measured value, and the barrier for holes is 0.44 eV above one group's measured value. Nitrogen moves the valence edge, and this design may miss by another amount.", "quench_ps": 13.8, "partly_crystallised": false, "strongest_bragg_peak_of_the_cations": 0.258, "barriers_ev": {"electrons": 1.019, "holes": 0.433}, "r2scan_gap_at_one_k_point_ev": 2.346, "largest_force_left_ev_angstrom": 0.211, "structure_from_learned_potential": {"lattice_angstrom": [[9.567, 5.524, 0.0], [-9.567, 5.524, 0.0], [0.0, 0.0, 46.547]], "sites_fractional": [["Ga", 0.9954, 0.5025, 0.6042], ["Ga", 0.162, 0.8346, 0.604], ["Ga", 0.9933, 0.0035, 0.604], ["Ga", 0.1573, 0.3319, 0.6043], ["Ga", 0.3271, 0.6642, 0.5998], ["Ga", 0.3323, 0.1685, 0.6016], ["Ga", 0.4972, 0.5018, 0.602], ["Ga", 0.665, 0.8356, 0.5999], ["Ga", 0.4964, 0.0002, 0.6033], ["Ga", 0.6663, 0.3394, 0.5999], ["Ga", 0.8309, 0.6697, 0.6026], ["Ga", 0.8262, 0.1734, 0.6031], ["N", 0.1612, 0.6679, 0.5893], ["N", 0.3288, 0.9999, 0.5896], ["N", 0.1635, 0.1676, 0.5905], ["N", 0.3268, 0.4956, 0.5892], ["N", 0.4952, 0.8327, 0.5877], ["N", 0.4962, 0.3347, 0.5879], ["N", 0.6643, 0.6662, 0.5883], ["N", 0.8302, 0.0071, 0.5886], ["N", 0.6589, 0.1677, 0.5885], ["N", 0.8345, 0.5063, 0.5883], ["N", 0.9974, 0.8388, 0.5895], ["N", 0.9961, 0.3381, 0.589], ["Ga", 0.165, 0.6666, 0.5471], ["Ga", 0.3328, 0.9995, 0.5473], ["Ga", 0.1659, 0.1668, 0.5476], ["Ga", 0.3322, 0.4985, 0.547], ["Ga", 0.4996, 0.8337, 0.5463], ["Ga", 0.4995, 0.3334, 0.5464], ["Ga", 0.6667, 0.6661, 0.5465], ["Ga", 0.8338, 0.0016, 0.5469], ["Ga", 0.6658, 0.1661, 0.5468], ["Ga", 0.8346, 0.5014, 0.5466], ["Ga", 1.0, 0.8345, 0.5475], ["Ga", 0.9997, 0.3343, 0.5473], ["N", 0.0, 0.5, 0.5332], ["N", 0.1667, 0.8333, 0.5332], ["N", 0.0, 0.0, 0.5332], ["N", 0.1667, 0.3333, 0.5332], ["N", 0.3333, 0.6667, 0.5332], ["N", 0.3333, 0.1667, 0.5332], ["N", 0.5, 0.5, 0.5332], ["N", 0.6667, 0.8333, 0.5332], ["N", 0.5, 0.0, 0.5332], ["N", 0.6667, 0.3333, 0.5332], ["N", 0.8333, 0.6667, 0.5332], ["N", 0.8333, 0.1667, 0.5332], ["Ga", 0.0, 0.5, 0.4912], ["Ga", 0.1667, 0.8333, 0.4912], ["Ga", 0.0, 0.0, 0.4912], ["Ga", 0.1667, 0.3333, 0.4912], ["Ga", 0.3333, 0.6667, 0.4912], ["Ga", 0.3333, 0.1667, 0.4912], ["Ga", 0.5, 0.5, 0.4912], ["Ga", 0.6667, 0.8333, 0.4912], ["Ga", 0.5, 0.0, 0.4912], ["Ga", 0.6667, 0.3333, 0.4912], ["Ga", 0.8333, 0.6667, 0.4912], ["Ga", 0.8333, 0.1667, 0.4912], ["N", 0.1667, 0.6667, 0.4774], ["N", 0.3333, 1.0, 0.4774], ["N", 0.1667, 0.1667, 0.4774], ["N", 0.3333, 0.5, 0.4774], ["N", 0.5, 0.8333, 0.4774], ["N", 0.5, 0.3333, 0.4774], ["N", 0.6667, 0.6667, 0.4774], ["N", 0.8333, 1.0, 0.4774], ["N", 0.6667, 0.1667, 0.4774], ["N", 0.8333, 0.5, 0.4774], ["N", 0.0, 0.8333, 0.4774], ["N", 1.0, 0.3333, 0.4774], ["Ga", 0.1667, 0.6667, 0.4354], ["Ga", 0.3333, 1.0, 0.4354], ["Ga", 0.1667, 0.1667, 0.4354], ["Ga", 0.3333, 0.5, 0.4354], ["Ga", 0.5, 0.8333, 0.4354], ["Ga", 0.5, 0.3333, 0.4354], ["Ga", 0.6667, 0.6667, 0.4354], ["Ga", 0.8333, 1.0, 0.4354], ["Ga", 0.6667, 0.1667, 0.4354], ["Ga", 0.8333, 0.5, 0.4354], ["Ga", 0.0, 0.8333, 0.4354], ["Ga", 1.0, 0.3333, 0.4354], ["N", 0.0, 0.5, 0.4216], ["N", 0.1667, 0.8333, 0.4216], ["N", 0.0, 0.0, 0.4216], ["N", 0.1667, 0.3333, 0.4216], ["N", 0.3333, 0.6667, 0.4216], ["N", 0.3333, 0.1667, 0.4216], ["N", 0.5, 0.5, 0.4216], ["N", 0.6667, 0.8333, 0.4216], ["N", 0.5, 0.0, 0.4216], ["N", 0.6667, 0.3333, 0.4216], ["N", 0.8333, 0.6667, 0.4216], ["N", 0.8333, 0.1667, 0.4216], ["Ga", 0.0, 0.5, 0.3796], ["Ga", 0.1667, 0.8333, 0.3796], ["Ga", 0.0, 0.0, 0.3796], ["Ga", 0.1667, 0.3333, 0.3796], ["Ga", 0.3333, 0.6667, 0.3796], ["Ga", 0.3333, 0.1667, 0.3796], ["Ga", 0.5, 0.5, 0.3796], ["Ga", 0.6667, 0.8333, 0.3796], ["Ga", 0.5, 0.0, 0.3796], ["Ga", 0.6667, 0.3333, 0.3796], ["Ga", 0.8333, 0.6667, 0.3796], ["Ga", 0.8333, 0.1667, 0.3796], ["N", 0.1667, 0.6667, 0.3658], ["N", 0.3333, 1.0, 0.3658], ["N", 0.1667, 0.1667, 0.3658], ["N", 0.3333, 0.5, 0.3658], ["N", 0.5, 0.8333, 0.3658], ["N", 0.5, 0.3333, 0.3658], ["N", 0.6667, 0.6667, 0.3658], ["N", 0.8333, 1.0, 0.3658], ["N", 0.6667, 0.1667, 0.3658], ["N", 0.8333, 0.5, 0.3658], ["N", 0.0, 0.8333, 0.3658], ["N", 1.0, 0.3333, 0.3658], ["H", 0.3333, 1.0, 0.3439], ["H", 0.1667, 0.1667, 0.3439], ["H", 0.3333, 0.5, 0.3439], ["H", 0.5, 0.8333, 0.3439], ["H", 0.6667, 0.6667, 0.3439], ["H", 0.6667, 0.1667, 0.3439], ["H", 0.8333, 0.5, 0.3439], ["H", 0.0, 0.8333, 0.3439], ["H", 1.0, 0.3333, 0.3439], ["Ga", 0.9962, 0.4973, 0.9986], ["Ga", 0.1656, 0.8289, 0.9992], ["Ga", 0.002, 0.9976, 0.0027], ["Ga", 0.1662, 0.3304, 0.0015], ["Ga", 0.3351, 0.6656, 0.9996], ["Ga", 0.334, 0.1648, 0.9991], ["Ga", 0.5017, 0.4983, 0.0022], ["Ga", 0.6719, 0.838, 0.9986], ["Ga", 0.499, 0.9979, 0.0009], ["Ga", 0.6663, 0.3285, 0.9996], ["Ga", 0.8314, 0.6628, 0.0013], ["Ga", 0.8351, 0.1685, 0.0012], ["N", 0.1661, 0.6623, 0.0124], ["N", 0.3305, 0.9969, 0.0142], ["N", 0.1684, 0.1642, 0.0148], ["N", 0.3333, 0.4982, 0.0139], ["N", 0.5023, 0.832, 0.0136], ["N", 0.5004, 0.3306, 0.0136], ["N", 0.6675, 0.6693, 0.0141], ["N", 0.8357, 0.0012, 0.0139], ["N", 0.6663, 0.1634, 0.0144], ["N", 0.8309, 0.4966, 0.0141], ["N", 0.0003, 0.8295, 0.0145], ["N", 0.0011, 0.3347, 0.014], ["Ga", 0.1665, 0.6661, 0.0551], ["Ga", 0.3326, 0.9996, 0.0556], ["Ga", 0.1676, 0.1664, 0.0562], ["Ga", 0.3332, 0.5001, 0.0559], ["Ga", 0.5006, 0.8332, 0.0554], ["Ga", 0.5, 0.3323, 0.0557], ["Ga", 0.6673, 0.6679, 0.0559], ["Ga", 0.833, 0.9999, 0.056], ["Ga", 0.6663, 0.1663, 0.056], ["Ga", 0.8331, 0.4993, 0.0557], ["Ga", 0.0006, 0.8326, 0.0561], ["Ga", 0.0002, 0.334, 0.0558], ["N", 0.0, 0.5, 0.0695], ["N", 0.1667, 0.8333, 0.0695], ["N", 0.0, 0.0, 0.0695], ["N", 0.1667, 0.3333, 0.0695], ["N", 0.3333, 0.6667, 0.0695], ["N", 0.3333, 0.1667, 0.0695], ["N", 0.5, 0.5, 0.0695], ["N", 0.6667, 0.8333, 0.0695], ["N", 0.5, 0.0, 0.0695], ["N", 0.6667, 0.3333, 0.0695], ["N", 0.8333, 0.6667, 0.0695], ["N", 0.8333, 0.1667, 0.0695], ["Ga", 0.0, 0.5, 0.1116], ["Ga", 0.1667, 0.8333, 0.1116], ["Ga", 0.0, 0.0, 0.1116], ["Ga", 0.1667, 0.3333, 0.1116], ["Ga", 0.3333, 0.6667, 0.1116], ["Ga", 0.3333, 0.1667, 0.1116], ["Ga", 0.5, 0.5, 0.1116], ["Ga", 0.6667, 0.8333, 0.1116], ["Ga", 0.5, 0.0, 0.1116], ["Ga", 0.6667, 0.3333, 0.1116], ["Ga", 0.8333, 0.6667, 0.1116], ["Ga", 0.8333, 0.1667, 0.1116], ["N", 0.1667, 0.6667, 0.1253], ["N", 0.3333, 1.0, 0.1253], ["N", 0.1667, 0.1667, 0.1253], ["N", 0.3333, 0.5, 0.1253], ["N", 0.5, 0.8333, 0.1253], ["N", 0.5, 0.3333, 0.1253], ["N", 0.6667, 0.6667, 0.1253], ["N", 0.8333, 1.0, 0.1253], ["N", 0.6667, 0.1667, 0.1253], ["N", 0.8333, 0.5, 0.1253], ["N", 0.0, 0.8333, 0.1253], ["N", 1.0, 0.3333, 0.1253], ["Ga", 0.1667, 0.6667, 0.1674], ["Ga", 0.3333, 1.0, 0.1674], ["Ga", 0.1667, 0.1667, 0.1674], ["Ga", 0.3333, 0.5, 0.1674], ["Ga", 0.5, 0.8333, 0.1674], ["Ga", 0.5, 0.3333, 0.1674], ["Ga", 0.6667, 0.6667, 0.1674], ["Ga", 0.8333, 1.0, 0.1674], ["Ga", 0.6667, 0.1667, 0.1674], ["Ga", 0.8333, 0.5, 0.1674], ["Ga", 0.0, 0.8333, 0.1674], ["Ga", 1.0, 0.3333, 0.1674], ["N", 0.0, 0.5, 0.1811], ["N", 0.1667, 0.8333, 0.1811], ["N", 0.0, 0.0, 0.1811], ["N", 0.1667, 0.3333, 0.1811], ["N", 0.3333, 0.6667, 0.1811], ["N", 0.3333, 0.1667, 0.1811], ["N", 0.5, 0.5, 0.1811], ["N", 0.6667, 0.8333, 0.1811], ["N", 0.5, 0.0, 0.1811], ["N", 0.6667, 0.3333, 0.1811], ["N", 0.8333, 0.6667, 0.1811], ["N", 0.8333, 0.1667, 0.1811], ["Ga", 0.0, 0.5, 0.2232], ["Ga", 0.1667, 0.8333, 0.2232], ["Ga", 0.0, 0.0, 0.2232], ["Ga", 0.1667, 0.3333, 0.2232], ["Ga", 0.3333, 0.6667, 0.2232], ["Ga", 0.3333, 0.1667, 0.2232], ["Ga", 0.5, 0.5, 0.2232], ["Ga", 0.6667, 0.8333, 0.2232], ["Ga", 0.5, 0.0, 0.2232], ["Ga", 0.6667, 0.3333, 0.2232], ["Ga", 0.8333, 0.6667, 0.2232], ["Ga", 0.8333, 0.1667, 0.2232], ["N", 0.1667, 0.6667, 0.2369], ["N", 0.3333, 1.0, 0.2369], ["N", 0.1667, 0.1667, 0.2369], ["N", 0.3333, 0.5, 0.2369], ["N", 0.5, 0.8333, 0.2369], ["N", 0.5, 0.3333, 0.2369], ["N", 0.6667, 0.6667, 0.2369], ["N", 0.8333, 1.0, 0.2369], ["N", 0.6667, 0.1667, 0.2369], ["N", 0.8333, 0.5, 0.2369], ["N", 0.0, 0.8333, 0.2369], ["N", 1.0, 0.3333, 0.2369], ["H", 0.3333, 1.0, 0.2589], ["H", 0.1667, 0.1667, 0.2589], ["H", 0.3333, 0.5, 0.2589], ["H", 0.5, 0.8333, 0.2589], ["H", 0.6667, 0.6667, 0.2589], ["H", 0.6667, 0.1667, 0.2589], ["H", 0.8333, 0.5, 0.2589], ["H", 0.0, 0.8333, 0.2589], ["H", 1.0, 0.3333, 0.2589], ["N", 0.818, 0.9934, 0.6886], ["O", 0.8362, 0.4827, 0.8412], ["Ca", 0.6564, 0.0337, 0.7163], ["O", 0.8447, 0.6768, 0.9619], ["O", 0.8462, 0.1176, 0.748], ["Ca", 0.6662, 0.3048, 0.8646], ["O", 0.6973, 0.9135, 0.8984], ["Ta", 0.5684, 0.9051, 0.8272], ["O", 0.5912, 0.8108, 0.7428], ["N", 0.1778, 0.0031, 0.9131], ["O", 0.3678, 0.3823, 0.8124], ["O", 0.9718, 0.4429, 0.7474], ["O", 0.0258, 0.9825, 0.7606], ["O", 0.365, 0.18, 0.6426], ["Ca", 0.7924, 0.9024, 0.7711], ["O", 0.468, 0.9895, 0.9622], ["O", 0.6806, 0.3853, 0.6388], ["O", 0.981, 0.519, 0.6447], ["N", 0.1098, 0.2758, 0.7003], ["O", 0.5289, 0.2575, 0.8222], ["Ta", 0.4012, 0.0695, 0.812], ["O", 0.9574, 0.4723, 0.96], ["Ta", 0.5189, 0.6672, 0.9438], ["O", 0.1558, 0.3149, 0.7549], ["N", 0.3245, 0.1547, 0.9579], ["O", 0.1427, 0.1309, 0.8579], ["Ca", 0.5423, 0.3698, 0.929], ["N", 0.4601, 0.9417, 0.7995], ["Ta", 0.2086, 0.0133, 0.7582], ["Ta", 0.063, 0.2798, 0.8859], ["N", 0.9724, 0.0995, 0.9152], ["Ta", 0.319, 0.9835, 0.9412], ["O", 0.4018, 0.9605, 0.9052], ["O", 0.9032, 0.795, 0.9057], ["N", 0.484, 0.9665, 0.6432], ["Ca", 0.0084, 0.0219, 0.715], ["O", 0.7376, 0.9241, 0.8164], ["Ta", 0.9864, 0.685, 0.6692], ["O", 0.173, 0.4835, 0.8], ["O", 0.2393, 0.1369, 0.7259], ["O", 0.1988, 0.4183, 0.8623], ["Ta", 0.5617, 0.9723, 0.8876], ["Ta", 0.1589, 0.1636, 0.9378], ["O", 0.6546, 0.6899, 0.6921], ["O", 0.521, 0.5156, 0.9621], ["O", 0.1974, 0.7222, 0.8244], ["Ta", 0.8003, 0.3573, 0.6708], ["O", 0.4473, 0.8043, 0.6957], ["Ca", 0.4342, 0.5639, 0.8592], ["Ca", 0.9013, 0.6061, 0.7464], ["O", 0.9671, 0.8308, 0.689], ["N", 0.1561, 0.8262, 0.9575], ["Ta", 0.4907, 0.8122, 0.6561], ["Ta", 0.9826, 0.8218, 0.9404], ["Ta", 0.2888, 0.6646, 0.7974], ["Ta", 0.799, 0.8372, 0.6672], ["O", 0.3619, 0.6605, 0.9601], ["Ta", 0.2972, 0.7936, 0.7234], ["O", 0.8324, 0.1723, 0.9611], ["Ta", 0.2786, 0.3404, 0.723], ["Ta", 0.9832, 0.2939, 0.7346], ["Ca", 0.3258, 0.9947, 0.6705], ["O", 0.2421, 0.2802, 0.9061], ["Ta", 0.7923, 0.0248, 0.9327], ["N", 0.8813, 0.2759, 0.6967], ["O", 0.9363, 0.7885, 0.8433], ["O", 0.4933, 0.4786, 0.6414], ["O", 0.9588, 0.0127, 0.6435], ["O", 0.4971, 0.6106, 0.907], ["O", 0.1486, 0.8258, 0.6436], ["N", 0.6814, 0.8478, 0.9566], ["O", 0.3597, 0.536, 0.7128], ["O", 0.9987, 0.9837, 0.9617], ["Ca", 0.1329, 0.2854, 0.8216], ["N", 0.8256, 0.2137, 0.6427], ["O", 0.1572, 0.8297, 0.7438], ["O", 0.4545, 0.2453, 0.8864], ["O", 0.6409, 0.5776, 0.8483], ["O", 0.1644, 0.7093, 0.6935], ["O", 0.1572, 0.2934, 0.963], ["O", 0.8504, 0.6996, 0.6427], ["O", 0.958, 0.6935, 0.7942], ["O", 0.668, 0.3126, 0.9605], ["O", 0.3322, 0.6546, 0.6403], ["O", 0.74, 0.6848, 0.747], ["Ta", 0.7835, 0.5966, 0.8261], ["O", 0.3009, 0.6975, 0.7567], ["Ta", 0.2717, 0.1048, 0.8787], ["Ta", 0.0888, 0.8095, 0.8208], ["N", 0.6081, 0.0688, 0.8526], ["O", 0.9727, 0.3536, 0.9081], ["O", 0.4033, 0.9836, 0.7205], ["O", 0.1178, 0.3128, 0.6435], ["O", 0.68, 0.4977, 0.7918], ["Ta", 0.5741, 0.6467, 0.7294], ["Ca", 0.1922, 0.5024, 0.6739], ["Ca", 0.893, 0.9437, 0.8704], ["O", 0.6077, 0.2531, 0.6836], ["O", 0.4877, 0.8043, 0.8638], ["O", 0.4257, 0.3472, 0.6956], ["O", 0.6997, 0.1258, 0.9155], ["N", 0.3954, 0.1667, 0.7745], ["N", 0.863, 0.5303, 0.6929], ["Ta", 0.4834, 0.3613, 0.7882], ["O", 0.4543, 0.6934, 0.8141], ["O", 0.9394, 0.1801, 0.8575], ["O", 0.2951, 0.9932, 0.8497], ["Ta", 0.8258, 0.3386, 0.935], ["Ta", 0.5059, 0.3388, 0.6615], ["Ta", 0.9447, 0.1765, 0.6657], ["N", 0.1909, 0.9767, 0.8006], ["N", 0.6566, 0.8194, 0.6403], ["O", 0.7484, 0.4055, 0.9088], ["O", 0.4672, 0.4545, 0.7523]]}, "structure_after_r2scan": {"lattice_angstrom": [[9.567, 5.524, 0.0], [-9.567, 5.524, 0.0], [0.0, 0.0, 46.547]], "sites_fractional": [["Ga", 0.9975, 0.5025, 0.6039], ["Ga", 0.165, 0.8356, 0.6049], ["Ga", 0.9957, 0.0035, 0.6039], ["Ga", 0.1595, 0.3322, 0.6036], ["Ga", 0.3313, 0.6664, 0.6008], ["Ga", 0.3347, 0.1691, 0.6026], ["Ga", 0.4994, 0.5024, 0.6019], ["Ga", 0.6671, 0.8359, 0.6006], ["Ga", 0.499, 0.0001, 0.6029], ["Ga", 0.6686, 0.34, 0.6001], ["Ga", 0.8333, 0.67, 0.6024], ["Ga", 0.8292, 0.1735, 0.6034], ["N", 0.1647, 0.669, 0.5898], ["N", 0.3311, 0.001, 0.5898], ["N", 0.1663, 0.1678, 0.5904], ["N", 0.3293, 0.4973, 0.5893], ["N", 0.498, 0.833, 0.5876], ["N", 0.4982, 0.3346, 0.5881], ["N", 0.6666, 0.6669, 0.5884], ["N", 0.8326, 0.0071, 0.5887], ["N", 0.6623, 0.169, 0.5887], ["N", 0.8363, 0.5064, 0.5882], ["N", 0.0003, 0.8391, 0.5897], ["N", 0.9979, 0.3383, 0.5887], ["Ga", 0.1657, 0.667, 0.5475], ["Ga", 0.3328, 0.9997, 0.5476], ["Ga", 0.1664, 0.1667, 0.5477], ["Ga", 0.3324, 0.4991, 0.5471], ["Ga", 0.4998, 0.8335, 0.5464], ["Ga", 0.4995, 0.3332, 0.5466], ["Ga", 0.667, 0.6664, 0.5467], ["Ga", 0.8338, 0.0016, 0.5471], ["Ga", 0.6662, 0.1663, 0.5469], ["Ga", 0.8347, 0.5015, 0.5467], ["Ga", 0.0006, 0.8346, 0.5476], ["Ga", 0.9997, 0.3343, 0.5472], ["N", 0.0, 0.5, 0.5332], ["N", 0.1667, 0.8333, 0.5332], ["N", 0.0, 0.0, 0.5332], ["N", 0.1667, 0.3333, 0.5332], ["N", 0.3333, 0.6667, 0.5332], ["N", 0.3333, 0.1667, 0.5332], ["N", 0.5, 0.5, 0.5332], ["N", 0.6667, 0.8333, 0.5332], ["N", 0.5, 0.0, 0.5332], ["N", 0.6667, 0.3333, 0.5332], ["N", 0.8333, 0.6667, 0.5332], ["N", 0.8333, 0.1667, 0.5332], ["Ga", 0.0, 0.5, 0.4912], ["Ga", 0.1667, 0.8333, 0.4912], ["Ga", 0.0, 0.0, 0.4912], ["Ga", 0.1667, 0.3333, 0.4912], ["Ga", 0.3333, 0.6667, 0.4912], ["Ga", 0.3333, 0.1667, 0.4912], ["Ga", 0.5, 0.5, 0.4912], ["Ga", 0.6667, 0.8333, 0.4912], ["Ga", 0.5, 0.0, 0.4912], ["Ga", 0.6667, 0.3333, 0.4912], ["Ga", 0.8333, 0.6667, 0.4912], ["Ga", 0.8333, 0.1667, 0.4912], ["N", 0.1667, 0.6667, 0.4774], ["N", 0.3333, 1.0, 0.4774], ["N", 0.1667, 0.1667, 0.4774], ["N", 0.3333, 0.5, 0.4774], ["N", 0.5, 0.8333, 0.4774], ["N", 0.5, 0.3333, 0.4774], ["N", 0.6667, 0.6667, 0.4774], ["N", 0.8333, 1.0, 0.4774], ["N", 0.6667, 0.1667, 0.4774], ["N", 0.8333, 0.5, 0.4774], ["N", 0.0, 0.8333, 0.4774], ["N", 1.0, 0.3333, 0.4774], ["Ga", 0.1667, 0.6667, 0.4354], ["Ga", 0.3333, 1.0, 0.4354], ["Ga", 0.1667, 0.1667, 0.4354], ["Ga", 0.3333, 0.5, 0.4354], ["Ga", 0.5, 0.8333, 0.4354], ["Ga", 0.5, 0.3333, 0.4354], ["Ga", 0.6667, 0.6667, 0.4354], ["Ga", 0.8333, 1.0, 0.4354], ["Ga", 0.6667, 0.1667, 0.4354], ["Ga", 0.8333, 0.5, 0.4354], ["Ga", 0.0, 0.8333, 0.4354], ["Ga", 1.0, 0.3333, 0.4354], ["N", 0.0, 0.5, 0.4216], ["N", 0.1667, 0.8333, 0.4216], ["N", 0.0, 0.0, 0.4216], ["N", 0.1667, 0.3333, 0.4216], ["N", 0.3333, 0.6667, 0.4216], ["N", 0.3333, 0.1667, 0.4216], ["N", 0.5, 0.5, 0.4216], ["N", 0.6667, 0.8333, 0.4216], ["N", 0.5, 0.0, 0.4216], ["N", 0.6667, 0.3333, 0.4216], ["N", 0.8333, 0.6667, 0.4216], ["N", 0.8333, 0.1667, 0.4216], ["Ga", 0.0, 0.5, 0.3796], ["Ga", 0.1667, 0.8333, 0.3796], ["Ga", 0.0, 0.0, 0.3796], ["Ga", 0.1667, 0.3333, 0.3796], ["Ga", 0.3333, 0.6667, 0.3796], ["Ga", 0.3333, 0.1667, 0.3796], ["Ga", 0.5, 0.5, 0.3796], ["Ga", 0.6667, 0.8333, 0.3796], ["Ga", 0.5, 0.0, 0.3796], ["Ga", 0.6667, 0.3333, 0.3796], ["Ga", 0.8333, 0.6667, 0.3796], ["Ga", 0.8333, 0.1667, 0.3796], ["N", 0.1667, 0.6667, 0.3658], ["N", 0.3333, 1.0, 0.3658], ["N", 0.1667, 0.1667, 0.3658], ["N", 0.3333, 0.5, 0.3658], ["N", 0.5, 0.8333, 0.3658], ["N", 0.5, 0.3333, 0.3658], ["N", 0.6667, 0.6667, 0.3658], ["N", 0.8333, 1.0, 0.3658], ["N", 0.6667, 0.1667, 0.3658], ["N", 0.8333, 0.5, 0.3658], ["N", 0.0, 0.8333, 0.3658], ["N", 1.0, 0.3333, 0.3658], ["H", 0.3333, 1.0, 0.3439], ["H", 0.1667, 0.1667, 0.3439], ["H", 0.3333, 0.5, 0.3439], ["H", 0.5, 0.8333, 0.3439], ["H", 0.6667, 0.6667, 0.3439], ["H", 0.6667, 0.1667, 0.3439], ["H", 0.8333, 0.5, 0.3439], ["H", 0.0, 0.8333, 0.3439], ["H", 1.0, 0.3333, 0.3439], ["Ga", 0.9965, 0.4964, 0.9983], ["Ga", 0.1669, 0.829, 0.9991], ["Ga", 0.0033, 0.9976, 0.0024], ["Ga", 0.1665, 0.3294, 0.0017], ["Ga", 0.3366, 0.665, 0.999], ["Ga", 0.3347, 0.1648, 0.999], ["Ga", 0.5033, 0.499, 0.0025], ["Ga", 0.6731, 0.838, 0.9986], ["Ga", 0.4999, 0.9976, 0.0002], ["Ga", 0.667, 0.3291, 0.9996], ["Ga", 0.8335, 0.6641, 0.0012], ["Ga", 0.8357, 0.1681, 0.001], ["N", 0.1672, 0.6616, 0.012], ["N", 0.3324, 0.997, 0.0139], ["N", 0.1693, 0.1635, 0.0149], ["N", 0.3342, 0.498, 0.0138], ["N", 0.5028, 0.8319, 0.0133], ["N", 0.5012, 0.3307, 0.0137], ["N", 0.6695, 0.67, 0.0142], ["N", 0.8371, 0.0015, 0.0138], ["N", 0.6669, 0.1632, 0.014], ["N", 0.832, 0.4971, 0.0139], ["N", 0.0021, 0.8302, 0.0145], ["N", 0.0014, 0.3342, 0.0139], ["Ga", 0.1666, 0.6659, 0.0549], ["Ga", 0.3328, 0.9996, 0.0554], ["Ga", 0.1676, 0.1662, 0.0562], ["Ga", 0.3332, 0.5002, 0.0558], ["Ga", 0.5005, 0.8333, 0.0552], ["Ga", 0.5, 0.3322, 0.0557], ["Ga", 0.6677, 0.6681, 0.0559], ["Ga", 0.8333, 1.0, 0.0558], ["Ga", 0.6662, 0.1661, 0.0557], ["Ga", 0.8331, 0.4994, 0.0556], ["Ga", 0.0008, 0.8328, 0.0561], ["Ga", 0.0001, 0.334, 0.0557], ["N", 0.0, 0.5, 0.0695], ["N", 0.1667, 0.8333, 0.0695], ["N", 0.0, 0.0, 0.0695], ["N", 0.1667, 0.3333, 0.0695], ["N", 0.3333, 0.6667, 0.0695], ["N", 0.3333, 0.1667, 0.0695], ["N", 0.5, 0.5, 0.0695], ["N", 0.6667, 0.8333, 0.0695], ["N", 0.5, 0.0, 0.0695], ["N", 0.6667, 0.3333, 0.0695], ["N", 0.8333, 0.6667, 0.0695], ["N", 0.8333, 0.1667, 0.0695], ["Ga", 0.0, 0.5, 0.1116], ["Ga", 0.1667, 0.8333, 0.1116], ["Ga", 0.0, 0.0, 0.1116], ["Ga", 0.1667, 0.3333, 0.1116], ["Ga", 0.3333, 0.6667, 0.1116], ["Ga", 0.3333, 0.1667, 0.1116], ["Ga", 0.5, 0.5, 0.1116], ["Ga", 0.6667, 0.8333, 0.1116], ["Ga", 0.5, 0.0, 0.1116], ["Ga", 0.6667, 0.3333, 0.1116], ["Ga", 0.8333, 0.6667, 0.1116], ["Ga", 0.8333, 0.1667, 0.1116], ["N", 0.1667, 0.6667, 0.1253], ["N", 0.3333, 1.0, 0.1253], ["N", 0.1667, 0.1667, 0.1253], ["N", 0.3333, 0.5, 0.1253], ["N", 0.5, 0.8333, 0.1253], ["N", 0.5, 0.3333, 0.1253], ["N", 0.6667, 0.6667, 0.1253], ["N", 0.8333, 1.0, 0.1253], ["N", 0.6667, 0.1667, 0.1253], ["N", 0.8333, 0.5, 0.1253], ["N", 0.0, 0.8333, 0.1253], ["N", 1.0, 0.3333, 0.1253], ["Ga", 0.1667, 0.6667, 0.1674], ["Ga", 0.3333, 1.0, 0.1674], ["Ga", 0.1667, 0.1667, 0.1674], ["Ga", 0.3333, 0.5, 0.1674], ["Ga", 0.5, 0.8333, 0.1674], ["Ga", 0.5, 0.3333, 0.1674], ["Ga", 0.6667, 0.6667, 0.1674], ["Ga", 0.8333, 1.0, 0.1674], ["Ga", 0.6667, 0.1667, 0.1674], ["Ga", 0.8333, 0.5, 0.1674], ["Ga", 0.0, 0.8333, 0.1674], ["Ga", 1.0, 0.3333, 0.1674], ["N", 0.0, 0.5, 0.1811], ["N", 0.1667, 0.8333, 0.1811], ["N", 0.0, 0.0, 0.1811], ["N", 0.1667, 0.3333, 0.1811], ["N", 0.3333, 0.6667, 0.1811], ["N", 0.3333, 0.1667, 0.1811], ["N", 0.5, 0.5, 0.1811], ["N", 0.6667, 0.8333, 0.1811], ["N", 0.5, 0.0, 0.1811], ["N", 0.6667, 0.3333, 0.1811], ["N", 0.8333, 0.6667, 0.1811], ["N", 0.8333, 0.1667, 0.1811], ["Ga", 0.0, 0.5, 0.2232], ["Ga", 0.1667, 0.8333, 0.2232], ["Ga", 0.0, 0.0, 0.2232], ["Ga", 0.1667, 0.3333, 0.2232], ["Ga", 0.3333, 0.6667, 0.2232], ["Ga", 0.3333, 0.1667, 0.2232], ["Ga", 0.5, 0.5, 0.2232], ["Ga", 0.6667, 0.8333, 0.2232], ["Ga", 0.5, 0.0, 0.2232], ["Ga", 0.6667, 0.3333, 0.2232], ["Ga", 0.8333, 0.6667, 0.2232], ["Ga", 0.8333, 0.1667, 0.2232], ["N", 0.1667, 0.6667, 0.2369], ["N", 0.3333, 1.0, 0.2369], ["N", 0.1667, 0.1667, 0.2369], ["N", 0.3333, 0.5, 0.2369], ["N", 0.5, 0.8333, 0.2369], ["N", 0.5, 0.3333, 0.2369], ["N", 0.6667, 0.6667, 0.2369], ["N", 0.8333, 1.0, 0.2369], ["N", 0.6667, 0.1667, 0.2369], ["N", 0.8333, 0.5, 0.2369], ["N", 0.0, 0.8333, 0.2369], ["N", 1.0, 0.3333, 0.2369], ["H", 0.3333, 1.0, 0.2589], ["H", 0.1667, 0.1667, 0.2589], ["H", 0.3333, 0.5, 0.2589], ["H", 0.5, 0.8333, 0.2589], ["H", 0.6667, 0.6667, 0.2589], ["H", 0.6667, 0.1667, 0.2589], ["H", 0.8333, 0.5, 0.2589], ["H", 0.0, 0.8333, 0.2589], ["H", 1.0, 0.3333, 0.2589], ["N", 0.8271, 0.9929, 0.6891], ["O", 0.8362, 0.4991, 0.8452], ["Ca", 0.667, 0.0261, 0.7196], ["O", 0.8513, 0.6819, 0.9618], ["O", 0.8646, 0.1153, 0.7484], ["Ca", 0.6763, 0.3033, 0.8643], ["O", 0.701, 0.9138, 0.8985], ["Ta", 0.5823, 0.9053, 0.8259], ["O", 0.6039, 0.8084, 0.7438], ["N", 0.1798, 0.004, 0.9129], ["O", 0.3864, 0.3931, 0.8154], ["O", 0.9794, 0.4377, 0.7484], ["O", 0.056, 0.9869, 0.758], ["O", 0.3679, 0.1826, 0.644], ["Ca", 0.8179, 0.9018, 0.7705], ["O", 0.4709, 0.9887, 0.9611], ["O", 0.6839, 0.3831, 0.6391], ["O", 0.9842, 0.5179, 0.6443], ["N", 0.1207, 0.2772, 0.6987], ["O", 0.5417, 0.2603, 0.8212], ["Ta", 0.4207, 0.0713, 0.8092], ["O", 0.9548, 0.4678, 0.9598], ["Ta", 0.5248, 0.6664, 0.9434], ["O", 0.1696, 0.3169, 0.7531], ["N", 0.3267, 0.1548, 0.9578], ["O", 0.1709, 0.1231, 0.8569], ["Ca", 0.5405, 0.3736, 0.9278], ["N", 0.5037, 0.9674, 0.7966], ["Ta", 0.2392, 0.0169, 0.7531], ["Ta", 0.0686, 0.2869, 0.8873], ["N", 0.9766, 0.1018, 0.9153], ["Ta", 0.3222, 0.9866, 0.9408], ["O", 0.4016, 0.9751, 0.9021], ["O", 0.9084, 0.7894, 0.9052], ["N", 0.4885, 0.9659, 0.6425], ["Ca", 0.0261, 0.0229, 0.7132], ["O", 0.751, 0.926, 0.8151], ["Ta", 0.99, 0.6807, 0.6687], ["O", 0.1792, 0.4602, 0.7997], ["O", 0.2588, 0.1444, 0.7213], ["O", 0.2047, 0.421, 0.8631], ["Ta", 0.5635, 0.9695, 0.8867], ["Ta", 0.1628, 0.1662, 0.9374], ["O", 0.6572, 0.6944, 0.6919], ["O", 0.5277, 0.5184, 0.9627], ["O", 0.1988, 0.6984, 0.8244], ["Ta", 0.8016, 0.3498, 0.6716], ["O", 0.454, 0.8378, 0.6975], ["Ca", 0.445, 0.5674, 0.8594], ["Ca", 0.9083, 0.6024, 0.7474], ["O", 0.969, 0.8254, 0.6884], ["N", 0.1613, 0.8297, 0.9576], ["Ta", 0.4982, 0.8192, 0.658], ["Ta", 0.989, 0.8247, 0.94], ["Ta", 0.2862, 0.6412, 0.797], ["Ta", 0.8031, 0.8355, 0.6675], ["O", 0.3674, 0.6591, 0.9595], ["Ta", 0.2821, 0.78, 0.7244], ["O", 0.8319, 0.171, 0.9608], ["Ta", 0.2899, 0.3447, 0.7211], ["Ta", 0.9952, 0.293, 0.7347], ["Ca", 0.3432, 0.0018, 0.6724], ["O", 0.2422, 0.2941, 0.9077], ["Ta", 0.7947, 0.0243, 0.9326], ["N", 0.8905, 0.275, 0.697], ["O", 0.9658, 0.8098, 0.8417], ["O", 0.4968, 0.4783, 0.6411], ["O", 0.964, 0.0125, 0.6435], ["O", 0.507, 0.5997, 0.9073], ["O", 0.1569, 0.8292, 0.6446], ["N", 0.6847, 0.8482, 0.9567], ["O", 0.3674, 0.5418, 0.7116], ["O", 0.0016, 0.9846, 0.9615], ["Ca", 0.1481, 0.2741, 0.8245], ["N", 0.8293, 0.2106, 0.6432], ["O", 0.1375, 0.8051, 0.7404], ["O", 0.4565, 0.2441, 0.8848], ["O", 0.6697, 0.6354, 0.8463], ["O", 0.1642, 0.6906, 0.6923], ["O", 0.1558, 0.2898, 0.9636], ["O", 0.8546, 0.6984, 0.6423], ["O", 0.9686, 0.6921, 0.7954], ["O", 0.6652, 0.3115, 0.9604], ["O", 0.3432, 0.6611, 0.6412], ["O", 0.7527, 0.6834, 0.7457], ["Ta", 0.803, 0.6197, 0.8267], ["O", 0.2973, 0.6868, 0.7568], ["Ta", 0.2876, 0.0841, 0.8777], ["Ta", 0.1155, 0.8108, 0.8204], ["N", 0.6208, 0.0675, 0.8525], ["O", 0.9673, 0.3554, 0.9068], ["O", 0.3746, 0.9791, 0.7268], ["O", 0.1211, 0.3127, 0.6425], ["O", 0.6909, 0.5091, 0.7935], ["Ta", 0.5831, 0.6441, 0.73], ["Ca", 0.1948, 0.5014, 0.6728], ["Ca", 0.903, 0.9398, 0.8713], ["O", 0.6077, 0.2423, 0.6832], ["O", 0.4881, 0.8035, 0.8633], ["O", 0.4586, 0.3728, 0.6973], ["O", 0.6982, 0.1229, 0.9155], ["N", 0.4019, 0.1777, 0.7742], ["N", 0.8629, 0.5254, 0.6921], ["Ta", 0.4967, 0.3714, 0.79], ["O", 0.4594, 0.6958, 0.8133], ["O", 0.9598, 0.1751, 0.8579], ["O", 0.3023, 0.9745, 0.8454], ["Ta", 0.8199, 0.3342, 0.9352], ["Ta", 0.5142, 0.3432, 0.6617], ["Ta", 0.9523, 0.1759, 0.6656], ["N", 0.2236, 0.9438, 0.7932], ["N", 0.66, 0.8216, 0.6408], ["O", 0.7432, 0.4011, 0.9088], ["O", 0.4748, 0.4627, 0.7541]]}, "definitions": "The barrier for holes is the channel's valence edge less the insulator's, and that for electrons is the insulator's conduction edge less the channel's. By our own rule, the glass's valence edge passes over one filled level for every 20 anions, which in oxides usually puts it 0.2 to 0.7 eV under the highest, and with nitrogen can put it further. Its conduction edge passes over up to as many empty levels that are spread over fewer than ten atoms.", "run_times": ["r²SCAN and HSE06 on the channel's crystal (4 atoms): 11 s on 16 vCPUs (Intel Xeon).", "melt, quench and vibrations of the glass with PET-MAD, 6 runs (103 atoms): 727 to 2,045 s each on 4 vCPUs (AMD EPYC, Intel Xeon).", "r²SCAN relaxation of the glass in the DFT code, 6 runs (103 atoms): 327 to 917 s each on 16 vCPUs (Intel Xeon).", "levels of the glass in the DFT code, once with HSE06 and twice with dielectric-dependent PBE0, 6 runs (103 atoms): 311 to 1,018 s each on 16 vCPUs (Intel Xeon).", "melt and quench of the insulator on the channel with PET-MAD, 10 runs (282 atoms): 662 to 3,129 s each on 16 vCPUs (AMD EPYC, Intel Xeon).", "r²SCAN relaxation of the stack in the DFT code, 10 runs (372 atoms): 605 to 873 s each on 16 vCPUs (Intel Xeon)."]}